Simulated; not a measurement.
{"formula": "LaMnGa6", "space_group": "P4/mmm", "property": "Bader charges", "method": {"name": "r²SCAN, with Bader's analysis of the density", "program": "our DFT code", "known_error": "In our tests on over 100 crystals, our DFT code's and VASP's mean charges of an element differed by 0.01 e in the median, and by about 0.3 e at most, in perchlorates, where our DFT code's match a calculation with all the electrons."}, "notes": ["Sites are numbered by element in the order of the structure's list, and are given only where an element's atoms differ by 0.05 e or more.", "A Bader charge is not an oxidation state: in a salt it's usually smaller, and in an alloy it also counts how the atoms share the space.", "Our own script averages the atoms' charges, and gives any maximum of the density on a bond between two like atoms of a non-metal or metalloid to those atoms.", "Electrons between the atoms, as in an electride, count as an atom's unless the density has a maximum there.", "The remaining notes are on the crystal's structure and ground state.", "r²SCAN can give a metal moments that are too large, or that the real one lacks, and can choose the wrong order."], "values": {"mean_charges_e": {"La": 1.42, "Mn": 0.19, "Ga": -0.27}, "charges_of_unlike_sites_e": {"Ga1": -0.52, "Ga2": -0.14}, "mean_basin_volumes_Å3": {"La": 22.9, "Mn": 14.2, "Ga": 19.1}}, "structure": {"cell": {"a": 4.281, "c": 8.277}, "sites": [["La", "1a", 0, 0, 0], ["Mn", "1b", 0, 0, 0.5], ["Ga", "2h", 0.5, 0.5, 0.1474], ["Ga", "4i", 0, 0.5, 0.3267]], "relaxed_in": "r²SCAN", "starting_structure": "a calculated one from the Alexandria database"}, "ground_state": {"method": "r²SCAN", "program": "our DFT code", "energy_above_hull_meV_per_atom": 31, "magnetic_order": "ferromagnetic"}, "run_times": {"this_property": ["Our DFT code, r²SCAN single point with Bader charges (8 atoms, 576 k-points, spin-polarised): 60 s on 4 vCPUs (AMD EPYC)."]}}